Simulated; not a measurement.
{"formula": "ZrSnS3", "space_group": "Pnma", "property": "relaxed structure and ground state", "method": {"name": "RPBE", "program": "dft", "in_general": "The crystal is relaxed with density functional theory in a plane-wave PAW code, using RPBE, a GGA functional, with spin. DFT starts from a learned potential's guess (PET-MAD or PET-OMat) where that lies near the starting structure, and from the starting structure too where the guess goes far. A few collinear magnetic orders are tried wherever a moment survives, and the relaxation keeps the starting symmetry unless such an order lowers it. All this is at 0 K, for perfectly ordered crystals, without zero-point energy, spin–orbit coupling, a Hubbard U or long-range dispersion forces."}, "caution": "Some of these results are doubtful; see the notes after them.", "values": {"volume_Å3_per_atom": 35.26, "density_g_per_cm3": 2.88, "formation_energy_eV_per_atom": -1.1, "band_gap_eV": 1.38, "least_direct_gap_eV": 1.38, "magnetic_order": "none"}, "structure": {"cell": {"a": 10.752, "b": 3.776, "c": 17.369}, "sites": [["Zr", "4c", 0.1292, 0.25, 0.0494], ["Sn", "4c", 0.1274, 0.25, 0.6518], ["S", "4c", 0.0264, 0.25, 0.9142], ["S", "4c", 0.2157, 0.25, 0.5104], ["S", "4c", 0.2151, 0.25, 0.1891]], "relaxed_in": "RPBE", "starting_structure": "a measured one from the Crystallography Open Database", "before_relaxation": {"space_group": "Pnma", "cell": {"a": 9.188, "b": 3.717, "c": 13.839}, "sites": [["Zr", "4c", 0.1638, 0.25, 0.0495], ["Sn", "4c", 0.0367, 0.25, 0.6715], ["S", "4c", 0.0123, 0.25, 0.8924], ["S", "4c", 0.1682, 0.25, 0.4918], ["S", "4c", 0.2742, 0.25, 0.2166]]}}, "measured": ["Measured at 295 K: a = 9.188 Å, b = 3.717 Å and c = 13.839 Å (Meetsma et al., Acta Crystallographica C, 1993; COD 2001131). The relaxed volume is 49.2% larger. In the measured cell, the relaxed fractional coordinates put the farthest atom 0.88 Å from its measured place."], "notes_on_the_results": {"notes": ["Relaxed ZrSnS₃: space group Pnma, 20 atoms in the primitive cell, 35.26 Å³ per atom, 2.88 g/cm³", "Neighbours: Zr has 6 S (4 at 2.60 and 2 at 2.61 Å) [ZrS₆ octahedron, angles 87 to 93°]. Sn has 3 S (2 at 2.62 and 1 at 2.63 Å) [SnS₃ trigonal pyramid]. S1 has 3 Zr at 2.60 Å. S2 has 2 Zr at 2.61 Å and 1 Sn at 2.63 Å. S3 has 1 Zr at 2.60 Å and 2 Sn at 2.62 Å. The shortest Zr–Sn distance is 3.69 Å, Zr–Zr 3.77 Å and Sn–Sn 3.78 Å.", "The strongest bonds, judged by their lengths, form chains, and the shortest contact between those is Sn–S at 4.68 Å.", "DFT ends in this structure both from the starting structure and from a learned potential's guess.", "Formation energy: −1.100 eV per atom, from hcp Zr (space group P6_3/mmc), grey Sn (space group Fd-3m) and orthorhombic S₈ (space group Fddd).", "Magnetism: no moments survive from a start with parallel spins.", "Band gap (RPBE): 1.38 eV, direct, at a point near k = (0.36, 0, 0). Here k is in the reciprocal axes of the conventional cell."], "on_the_method": {"caveats": ["Its layers, chains or molecules are all but unbound in this functional, so its volume probably depends on where the relaxation stopped."]}}, "run_times": {"this_calculation": ["RPBE single point, 2 runs (20 atoms, 20 k-points, spin-polarised): 12 s each on 4 vCPUs (AMD EPYC).", "RPBE relaxation, 4 runs (20 atoms): from 13 s (10 k-points, 2 steps) to 74 s (20 k-points, 14 steps) on 4 vCPUs (AMD EPYC), summing to 2.3 min.", "RPBE relaxation (20 atoms, 60 k-points, 2 steps): 9 s on 16 vCPUs (AMD EPYC).", "RPBE single point with band energies (20 atoms, 16 k-points, bands at 46 k-points): 13 s on 16 vCPUs (AMD EPYC).", "RPBE single point with band energies, 2 runs (20 atoms, 16 k-points): 16 s (bands at 18 k-points) and 16 s (bands at 14 k-points) on 4 vCPUs (AMD EPYC).", "Together these used 19 vCPU-minutes."]}}